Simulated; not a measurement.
{"formula": "Sr2CoMoO6", "space_group": "P2_1/c", "property": "Bader charges", "method": {"name": "r²SCAN+U (U = 2.3 eV on Co and 2.7 eV on Mo), with Bader's analysis of the density", "program": "our DFT code", "known_error": "In our tests on over 100 crystals, our DFT code's and VASP's mean charges of an element differed by 0.01 e in the median, and by about 0.3 e at most, in perchlorates, where our DFT code's match a calculation with all the electrons."}, "notes": ["A Bader charge is not an oxidation state: in a salt it's usually smaller, and in an alloy it also counts how the atoms share the space.", "Our own script averages the atoms' charges, and gives any maximum of the density on a bond between two like atoms of a non-metal or metalloid to those atoms.", "The remaining notes are on the crystal's structure and ground state.", "In our tests on oxides, the gap in r²SCAN with a U missed measured ones by 0.5 eV on average, and was about as often too wide as too narrow.", "r²SCAN+U can choose the wrong magnetic order, or give one to a crystal that really has none."], "structure": {"cell": {"a": 5.606, "b": 5.596, "c": 9.7, "beta": 125.42}, "sites": [["Sr", "4e", 0.247, 0.0193, 0.7499], ["Co", "2a", 0, 0, 0], ["Mo", "2d", 0.5, 0, 0.5], ["O", "4e", 0.2125, 0.2175, 0.4742], ["O", "4e", 0.2574, 0.7367, 0.4725], ["O", "4e", 0.3115, 0.007, 0.2604]], "relaxed_in": "r²SCAN+U (U = 2.3 eV on Co and 2.7 eV on Mo)", "starting_structure": "a calculated one from the Alexandria database"}, "values": {"mean_charges_e": {"Sr": 1.64, "Co": 1.45, "Mo": 2.88, "O": -1.27}, "mean_basin_volumes_Å3": {"Sr": 15.7, "Co": 8.7, "Mo": 8.2, "O": 12.6}}, "ground_state": {"method": "r²SCAN+U", "program": "our DFT code", "energy_above_hull_meV_per_atom": 0, "magnetic_order": "antiferromagnetic"}, "run_times": {"this_property": ["Our DFT code, r²SCAN+U single point with Bader charges (40 atoms, 80 k-points, spin-polarised): 91 s on 16 vCPUs (AMD EPYC)."]}}